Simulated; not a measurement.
{"material": "amorphous Al₈₆Hf₁₄ oxide", "nominal_atomic_percent": {"Al": 33.46, "Hf": 5.45, "O": 61.09}, "how_its_cells_were_made": "The learned potential PET-MAD-S 1.6 cooled 6 melts of about 102 atoms (starting temperature 3000 to 3700 K) at 67 to 81 K/ps, with its pressure corrected to DFT's, to 45% of their starting temperature, and then to 300 K in a few ps. VASP, in r²SCAN+rVV10 without spin, then relaxed each glass's atoms and volume at 0 K. Springs kept the hot anions from pairing. So fast a quench leaves more disorder than a real glass has, and the composition may really crystallise or unmix.", "cells": 6, "density": {"method": "The volume that VASP's r²SCAN+rVV10 gave after the learned potential's quench.", "known_error": "It was 4% from the measured density (root mean square) in 45 oxide glasses and dense films.", "g_per_cm3": 4.35}, "thermal_conductivity": {"method": "Calculated by the harmonic theory of Allen and Feldman, in r²SCAN+rVV10 without spin, by our plane-wave PAW DFT code. That relaxed each cell's atoms again at its volume, to 0.003 eV/Å, and found its force constants by perturbation theory, at 500 eV and Γ. They were interpolated to 4×4×4 wavevectors, with the long-ranged forces of the Born charges. A mode's diffusivity sums its couplings to the others by the heat flux, and we gave that sum's delta function a Gaussian's standard deviation of 1.4 to 1.5 meV, which is four spacings of the lower half of the modes. The modes have Bose–Einstein statistics, and the structure is frozen at every temperature. Anharmonicity, the long free paths of sound waves, any electrons' heat and a film's interfaces are left out.", "known_error": "It usually reads low, and it failed its check on films. For about 55 bulk oxide glasses at room temperature, it gave a median 0.8 of the measured value, and 0.65 to 1.1 for eight in ten. About a quarter of those were measured as diffusivities, which we multiplied by our own heat capacities. For 19 oxide and nitride films the median was 0.8 too, but that range was 0.5 to 1.6, and it predicted the changes between one laboratory's films no better than assuming none. In–Zn and In–Ga–Zn oxides read 0.45 to 0.75, and no oxide of Hf or Zr could be checked. Other temperatures are nearly unchecked, and the cold values can be much lower still, as Si₃N₄'s was at 100 K.", "numerical_tests": "In tests on three to fourteen oxide cells each, other k-points, a higher cutoff or HSE06 moved the value at 300 K by under 2%. Twice the atoms moved Al₂O₃'s by 2%, and SiO₂'s by −1 ± 8%. VASP's force constants, with our own sum, agreed within 3% in two cells.", "at_300_k_w_per_m_k": 1.24, "its_standard_error_over_the_cells": 0.02, "by_cell_at_300_k_w_per_m_k": {"1": 1.27, "2": 1.23, "3": 1.24, "4": 1.18, "5": 1.23, "6": 1.3}, "thermal_diffusivity_at_300_k_mm2_per_s": 0.494, "by_temperature_w_per_m_k": {"100 K": 0.451, "150 K": 0.729, "200 K": 0.95, "250 K": 1.12, "300 K": 1.24, "400 K": 1.4, "500 K": 1.49, "600 K": 1.55}}, "minimum_thermal_conductivity": {"method": "Cahill and Pohl's formula, for comparison, with the speeds of sound from Voigt's averages of VASP's r²SCAN+rVV10 elastic constants. For those a learned potential proposed how the ions follow a strain.", "known_error": "For about 75 oxides and nitrides, the value at 300 K was a median 1.0 times the measured one, and 0.7 to 1.6 for eight in ten. Such cells' Young's moduli average about a fifth under the measured ones, so the speeds are probably a tenth low.", "longitudinal_and_transverse_speeds_km_per_s": [7.02, 3.83], "at_300_k_w_per_m_k": 1.3, "at_high_temperature_w_per_m_k": 1.7}, "thermodynamics": {"method": "Our harmonic sums over the same r²SCAN+rVV10 modes of our DFT code, at constant volume.", "known_error": "They weren't checked against measurements. They leave out anharmonicity, expansion, the glass transition and the configurational entropy.", "heat_capacity_j_per_g_k": {"100 K": 0.173, "150 K": 0.3, "200 K": 0.413, "250 K": 0.505, "300 K": 0.577, "400 K": 0.677, "500 K": 0.736, "600 K": 0.774}, "vibrational_entropy_at_300_k_j_per_k_and_mole_of_atoms": 14.0, "zero_point_energy_mev_per_atom": 87.7}, "vibrations": {"method": "Our sums over the same harmonic r²SCAN+rVV10 modes and Allen–Feldman diffusivities of our DFT code, with the cells pooled. A participation ratio is 1 where all atoms share a mode's energy equally.", "known_error": "They weren't checked against measurements. In four cells of various glasses, VASP's wavenumbers agreed within about 5 cm⁻¹ (root mean square). So small a cell describes the lowest band poorly, and overstates a localised mode's participation ratio.", "columns": ["per cent of the modes", "their mean diffusivity in mm²/s", "per cent of the conductivity at 300 K", "their mean participation ratio at Γ", "per cent of the infrared intensity at Γ, by the Born charges of every cell"], "by_wavenumber_per_cm": {"0 to 100": [3.5, 0.872, 9.2, 0.14, 0.5], "100 to 200": [10.9, 0.546, 17.5, 0.34, 2.7], "200 to 300": [14.4, 0.569, 22.4, 0.49, 6.0], "300 to 400": [14.6, 0.541, 19.3, 0.48, 10.9], "400 to 500": [13.1, 0.48, 13.4, 0.45, 14.4], "500 to 600": [11.8, 0.402, 8.5, 0.41, 16.4], "600 to 700": [10.5, 0.296, 4.6, 0.35, 19.0], "700 to 800": [9.8, 0.252, 2.8, 0.28, 17.2], "800 to 900": [8.0, 0.265, 1.9, 0.24, 9.3], "900 to 1000": [3.1, 0.227, 0.5, 0.11, 3.3], "1000 to 1100": [0.2, 0.055, 0.0, 0.02, 0.2]}}, "dielectric_response": {"method": "Perturbation theory in r²SCAN+rVV10 by our DFT code, on a shifted 2×2×2 mesh, with the ions' part from the harmonic modes at Γ. One soft mode can dominate that part in a cell, so these are medians over every cell.", "known_error": "These weren't themselves checked against measurements. In 356 oxide cells both constants were a median 2% above those of a method in VASP, whose static constant erred by about 25% against measured oxides. That one was 1.6 to 1.8 times too high for five of nine films with much La or Zr, and only 0.4 to 0.6 of the four highest measured constants, those of Nb₂O₅, SrTa₂O₆, LaLuO₃ and a bismuth borate.", "electronic_dielectric_constant": 3.08, "static_dielectric_constant": 10.4, "mean_born_charges_e": {"Al": 2.82, "Hf": 4.48, "O": -1.95}}, "run_times": ["r²SCAN+rVV10 relaxation, perturbation theory with a field and Allen–Feldman sums in our DFT code, 6 runs (100 to 103 atoms): 324 to 503 s each on 16 vCPUs (AMD EPYC)."]}